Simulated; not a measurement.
{"formula": "Er2Cu(SO4)2(TeO3)2", "space_group": "P-1", "property": "magnetic ground state among collinear orders", "method": {"name": "r²SCAN+U (U = 3 eV on Cu)", "program": "our DFT code", "known_error": "It can choose the wrong order, or give one to a crystal that really has none, and on three antiferromagnets of divalent Cu in our tests, r²SCAN with a U made the strongest coupling 1.3 to 1.9 times the measured one. Its competing phases and elements may have used one too. Put on one zero, their energies agreed within 0.13 meV per atom in nine of ten, but about one magnetic run in fifty ended in another state."}, "notes": ["The moments are spins alone, and a site's is that within a sphere whose radius is about 0.4 of its atom's shortest bond.", "A label such as O4 counts that element's sites, in the structure's order.", "The values with spin–orbit coupling rest on a further run, with no atom moved and the spins started along c. All the others leave it out. That run, and the one without it on the same k-points, are VASP's in r²SCAN+U, since our DFT code can't add it with our PAW files that hold 4f electrons in the core. VASP's hold them there too.", "Er is calculated as trivalent, with its 4f electrons held in the core, so their moment and levels are left out. Its PAW file is pslibrary's, regenerated with an added f projector that was set by agreement with VASP.", "VASP's runs for spin–orbit coupling didn't start from the ground state's filling of the orbitals, and with a U they may have ended in others.", "In our tests on ten oxides and oxychlorides of divalent Cu, the gap in r²SCAN with a U missed measured ones by 0.4 eV on average, and was from 1.0 too narrow to 0.4 too wide.", "The ground state's values with spin–orbit coupling are our DFT code's without it, plus the changes that VASP finds in r²SCAN+U, since our DFT code can't add it with our PAW files that hold 4f electrons in the core."], "caution": "Some of these results are doubtful; see the notes after them.", "structure": {"cell": {"a": 5.145, "b": 7.788, "c": 8.062, "alpha": 62.61, "beta": 73.98, "gamma": 85.14}, "sites": [["Er", "2i", 0.0672, 0.2509, 0.5206], ["Cu", "1a", 0, 0, 0], ["Te", "2i", 0.492, 0.7261, 0.1554], ["S", "2i", 0.2566, 0.7475, 0.749], ["O", "2i", 0.1419, 0.7454, 0.937], ["O", "2i", 0.1446, 0.585, 0.7379], ["O", "2i", 0.1767, 0.9231, 0.5914], ["O", "2i", 0.2509, 0.9272, 0.1598], ["O", "2i", 0.2502, 0.5583, 0.3907], ["O", "2i", 0.2724, 0.1882, 0.7521], ["O", "2i", 0.4466, 0.2611, 0.2883]], "relaxed_in": "r²SCAN+U (U = 3 eV on Cu)", "starting_structure": "a measured one from the Crystallography Open Database"}, "values": {"magnetic_order_without_4f_moments": "antiferromagnetic", "kind_of_order_is_decided_in_this_method": true, "net_moment_without_4f_moments_μB_per_formula_unit": 0.0, "site_moments_without_4f_moments_μB": {"Cu": [0.72, -0.72], "O4": [0.06, -0.06], "O6": [0.05, -0.05]}, "with_spin_orbit": {"sizes_of_spin_moments_without_4f_moments_μB": {"Cu": 0.75}}, "without_it_on_the_same_k_points": {"sizes_of_spin_moments_without_4f_moments_μB": {"Cu": 0.75}}, "list_of_orders": [{"order": "the ground state's order (spins opposed in all of the Cu–Cu pairs at 5.15 Å, all at 7.79 Å and all at 8.06 Å)", "energy_meV_per_magnetic_atom": -1.7}, {"order": "spins opposed in all of the Cu–Cu pairs at 5.15 Å, none at 7.79 Å and none at 8.06 Å", "energy_meV_per_magnetic_atom": -1.7}, {"order": "spins opposed in all of the Cu–Cu pairs at 5.15 Å, none at 7.79 Å and all at 8.06 Å", "energy_meV_per_magnetic_atom": -1.7}, {"order": "spins opposed in all of the Cu–Cu pairs at 5.15 Å, all at 7.79 Å and none at 8.06 Å", "energy_meV_per_magnetic_atom": -1.7}, {"order": "parallel spins", "energy_meV_per_magnetic_atom": 0}]}, "ground_state": {"method": "r²SCAN+U", "program": "our DFT code", "energy_above_hull_meV_per_atom": 0}, "notes_on_the_results": {"notes": ["By their coarse meshes of k-points, the list's energies can be several meV off.", "Spins are opposed in all of the Cu–Cu pairs at 5.15 Å. The spins form alternating (111) layers, 4.4 Å apart.", "This is the lowest state found from nine collinear starts. The list's distances and energies, per Cu, are from rougher runs with fewer k-points, on the structure relaxed from parallel spins. With the full k-points, and relaxed only where that promised a gain, this state lies 1.7 meV per Cu below parallel spins. Relaxing this order promised next to no gain, so its structure is the one to which the parallel start relaxed. The list leaves out further states, from 0.0 up.", "The electrons with a U may settle in several states, and this is the lowest that a search found in this cell."]}}